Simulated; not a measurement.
{"property": "adsorption energy", "adsorbate": "SiH(NMe2)3", "adsorbate_name": "tris(dimethylamino)silane", "adsorbate_formula": "C6H19N3Si", "surface": "a free monolayer of WS₂", "series": ["Adsorption of the dimethylaminosilanes on a free monolayer of WS₂, changing the number of amino groups", "Adsorption of SiH(NMe2)3 on layered materials, changing the material"], "definition": "The energy of the slab with one adsorbate, less those of the relaxed clean slab and the free adsorbate, so that a negative one means binding. It has no zero-point, thermal or spin–orbit term.", "method": "Plane-wave PAW DFT, with a dipole correction and Gaussian smearing of 0.01 eV, extrapolated to none. r²SCAN+rVV10 relaxed the slabs at a cutoff of 570 eV with a shifted 2×2 mesh. rev-vdW-DF2, RPBE-D3, HSE06-D3 and ωB97M-V are self-consistent single points on those structures, at 510 eV (570 for ωB97M-V). D3 is the dftd3 library's, with zero damping for RPBE and Becke–Johnson damping for HSE06. The free adsorbate is in a box, at Γ, relaxed from a conformer that the learned potential OrbMol chose. The DFT code's cutoffs are the middle of a smooth edge, and its single points have its search for lower electronic states. The slab's runs have no spin, and that with the adsorbate was tested for a magnetic state.", "slab": "The sheet has the bulk crystal's lattice, and one atom is held so that it can't drift. Its cell has 32 S and 16 W, and one adsorbate on one side, which is 0.72 per nm².", "search": "The learned potential PET-MAD with D3 and another learned potential proposed poses from 240 starts and 48 further moves. DFT took a few steps in 10 trials, and went on to relax 4. The search was for the whole molecule, and didn't look for its reactions, whose products may lie much lower. Starts were put in contact, so a barrier may lie between the gas and a structure here.", "known_errors": "Against 9 measured energies of hydrocarbons, N₂ and CO on graphite or graphene, r²SCAN+rVV10 passed our check. It missed them by 0.01 eV on average (3% of their mean), and changes between like cases by 0.02 eV (7%). The other methods' errors in the energies were 6% in rev-vdW-DF2 and 6% in RPBE-D3. None of those adsorbates had Si, so this case counts as unchecked. In 76 adsorptions of molecules on silicon and, less often, its oxide and nitride, mostly weak ones, the mean differences from our values corrected to CCSD(T) were 8% (0.05 eV) for r²SCAN+rVV10, 10% for rev-vdW-DF2, 12% for ωB97M-V, 15% for RPBE-D3 and 17% for HSE06-D3. In 70 random cases, two searches that were at least as thorough as this one differed by over 0.05 eV in five (by up to 1.2 eV, or about 50%), and in a sixth only one of them found a minimum with the molecule whole. So a lower structure is missed in a few per cent or more. In 25 cases, 1.3 to 2 times the area moved the energy by 0.02 eV on average (1%), and 0.19 at most. In 27 cases on nine crystalline faces, a slab half as thick again moved it by 0.01 eV on average (1%) and 0.08 at most, but on rutile TiO₂(110) the thickness moved it by up to 0.3 eV (12%).", "adsorption_energy_eV": {"r²SCAN+rVV10": -0.59, "rev-vdW-DF2": -0.58, "RPBE-D3": -0.7, "HSE06-D3": -0.92, "ωB97M-V": -0.73}, "agreement": "The 5 functionals agree on the sign. They span 0.34 eV, or 58% of r²SCAN+rVV10's value.", "log10_of_the_desorption_rate_per_s": {"about": "Only an estimate, which takes the binding energy for the barrier. Its prefactor of 1e16 per second is assumed, and could be off by two or three powers of ten. Each 0.1 eV of error in the energy is about another, and r²SCAN+rVV10 mostly binds too strongly, so the true rate is probably higher, and may lie outside the range. A reaction may come first.", "150 °C": {"r²SCAN+rVV10": 9, "range_over_the_functionals": [5, 9]}, "300 °C": {"r²SCAN+rVV10": 11, "range_over_the_functionals": [8, 11]}}, "in_r²SCAN+rVV10": {"geometry": {"about": "A bond here is a distance within 0.4 Å of the sum of two covalent radii, or 0.3 Å with H.", "binding": "No atom of it is within bonding distance of the surface, and it has no ordinary hydrogen bond.", "pair_that_comes_nearest_to_a_bond_ang": {"adsorbate H to surface S": 2.84}, "height_of_its_lowest_C_over_the_outermost_S_ang": 3.43, "largest_move_in_the_slab_but_for_H_ang": {"W": 0.01}, "shortest_distance_to_its_periodic_images_ang": 6.07}, "parts_of_the_energy_eV": {"straining_the_slab": 0.0, "straining_the_adsorbate": 0.02, "between_its_periodic_images_without_the_slab": -0.01, "joining_the_two_in_those_shapes": -0.6}, "rVV10's_term_within_the_whole_eV": -0.49, "bader_charges_e": {"net_on_the_adsorbate's_atoms": 0.01}, "dipole_of_the_free_adsorbate_debye": 0.69, "shift_of_the_vacuum_level_on_adsorption_eV": -0.3, "structure": {"about": "In Å, from the slab's nearest atom, with z along the outward normal.", "cell_ang": [[12.682, 0.0, 0.0], [-6.341, 10.983, 0.0], [0.0, 0.0, 24.0]], "adsorbate": ["Si -1.61 0.09 3.48", "H -1.59 0.83 2.20", "C 0.63 1.71 3.76", "N -0.13 0.57 4.21", "C 0.32 0.04 5.48", "H 0.60 2.54 4.48", "H 0.23 2.08 2.81", "H 1.68 1.44 3.60", "H -0.28 -0.81 5.78", "H 0.26 0.80 6.28", "H 1.37 -0.29 5.42", "C -0.40 -2.43 3.45", "N -1.61 -1.62 3.46", "C -2.80 -2.44 3.43", "H 0.48 -1.79 3.39", "H -0.39 -3.11 2.60", "H -0.32 -3.04 4.36", "H -2.79 -3.13 2.58", "H -3.69 -1.81 3.34", "H -2.90 -3.05 4.34", "C -3.63 0.03 5.40", "N -3.13 0.55 4.15", "C -3.89 1.67 3.65", "H -3.02 -0.81 5.74", "H -4.66 -0.33 5.30", "H -3.62 0.79 6.19", "H -3.93 2.50 4.37", "H -3.46 2.05 2.73", "H -4.93 1.38 3.44"], "nearest_atoms_of_the_slab": ["S 0.00 0.00 0.00", "S -3.18 0.00 0.00", "S -1.59 -2.74 -0.01", "S -1.59 2.75 0.01", "S -4.76 2.75 0.00", "S 1.58 2.75 0.00", "S -4.76 -2.74 0.00", "S 1.58 -2.74 0.00", "S -3.17 -5.48 0.00", "S -0.01 -5.48 0.00", "W -1.59 0.92 -1.55"]}}, "orbital_levels_from_the_vacuum_eV": {"about": "A thin slab's edges differ from a thick crystal's, and may be those of either face. An empty level within 1.2 eV of the vacuum is left out.", "r²SCAN+rVV10": {"clean_slab_over_the_whole_zone": {"highest_filled": -5.95, "lowest_empty": -3.98}, "free_adsorbate": {"highest_filled": -4.91}, "clean_slab_on_the_mesh": {"highest_filled": -6.01, "lowest_empty": -3.9}, "with_the_adsorbate_on_the_mesh": {"highest_filled": -4.75, "lowest_empty": -3.6, "shares_of_those_on_the_adsorbate": [1.0, 0.0]}}, "HSE06": {"clean_slab_over_the_whole_zone": {"highest_filled": -6.12, "lowest_empty": -3.79}, "free_adsorbate": {"highest_filled": -5.6}, "clean_slab_on_the_mesh": {"highest_filled": -6.19, "lowest_empty": -3.69}, "with_the_adsorbate_on_the_mesh": {"highest_filled": -5.42, "lowest_empty": -3.43, "shares_of_those_on_the_adsorbate": [1.0, 0.0]}}}, "runs_below": "They are those on the slab with its adsorbate, and any that ran out of memory. The references' had like inputs, and are left out with their warnings. The first steps were stopped after six on purpose, which the DFT code can call a failure.", "run_times": ["relaxations with a learned potential, and not DFT (77 atoms): 50 s on one shared H100.", "search for poses with the learned potential PET-MAD-S 1.6.0 and D3 (77 atoms): 1,029 s on 16 vCPUs (AMD EPYC).", "r²SCAN+rVV10 first steps from several poses in the DFT code, 3 runs (77 atoms): 589 to 1,086 s each on 8 vCPUs (Intel Xeon).", "r²SCAN+rVV10 relaxation, 4 runs (77 atoms): 88 to 377 s each on 8 vCPUs (Intel Xeon).", "r²SCAN+rVV10 single point, 2 runs (77 atoms): 318 to 745 s each on 8 vCPUs (AMD EPYC, Intel Xeon).", "rev-vdW-DF2 and RPBE single points (77 atoms): 132 s on 8 vCPUs (Intel Xeon).", "HSE06 single point (77 atoms): 2,070 s on 8 vCPUs (Intel Xeon).", "run in the DFT code that needed more memory: 1,631 s on 8 vCPUs (Intel Xeon).", "ωB97M-V single point (77 atoms): 2,382 s on 16 vCPUs (AMD EPYC)."]}